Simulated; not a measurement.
{"formula": "Mn2Pt9Ag", "space_group": "P4/mmm", "property": "orbital make-up of the electronic states", "method": {"name": "r²SCAN, with Löwdin's projections of the states", "program": "our DFT code", "known_error": "In our tests on 61 crystals, our DFT code and VASP agreed within 0.05 eV on a centre and 1 point on a share nine times in ten, but another choice of orbitals often changes a share by 10 to 60% of itself, and typically moves a centre by 0.1 eV, or by 0.3 for an early metal's d and 0.7 for a metal's p."}, "notes": ["Our DFT code projects the states on free atoms' orbitals, made orthogonal by Löwdin's method, and our own script averages over energy, so counts and shares are approximate.", "A shell's centre is the mean energy of the middle 80% of its filled states, over all its element's atoms, and its marks are the means around their 10% and 90% points. Its count includes its share of the bonds, so a formally empty shell has one too.", "Energies are from the Fermi level, and states are counted down to −12 eV. A shell may have gaps between its marks, so its centre is a mean and needn't be a level. Weight in a distant band can pull a mark far out, and the centre too.", "Densities of states are of both spins, and are converged to about 5%, except beside narrow peaks and in dips. Those at the Fermi level are averaged over about 0.1 eV, so beside a steep edge they take in its tail.", "The rest of the states lies in shells that aren't named, such as most elements' outer s, or in no orbital, as between the atoms. Most metals' empty p shells aren't projected on, so their neighbours' counts and shares take in part of that weight.", "These states are calculated without spin–orbit coupling, which would split Pt 5d.", "The remaining notes are on the crystal's structure and ground state.", "r²SCAN can give a metal moments that are too large, or that the real one lacks, and can choose the wrong order."], "values": {"filled_shells": {"Mn 3d": {"electrons_per_atom": 5.5, "centre_eV": -2.91, "lower_mark_eV": -5.3, "upper_mark_eV": -0.9}, "Pt 5d": {"electrons_per_atom": 9.0, "centre_eV": -3.34, "lower_mark_eV": -5.9, "upper_mark_eV": -0.9}, "Ag 4d": {"electrons_per_atom": 9.8, "centre_eV": -4.52, "lower_mark_eV": -6.2, "upper_mark_eV": -1.9}}, "states_at_the_fermi_level_per_eV_per_atom": 0.82, "mean_states_per_eV_per_atom_in_ranges_from_the_fermi_level": {"−1.5 to 0 eV": 1.14, "−0.3 to 0 eV": 0.75, "0 to 0.3 eV": 0.81, "0 to 1.5 eV": 0.39}, "shares_at_the_fermi_level_percent": {"Pt 5d": 79, "Mn 3d": 5, "Ag 4d": 2, "the rest": 15}, "states_at_the_fermi_level_per_eV_per_atom_of_its_element": {"Mn 3d": 0.24, "Pt 5d": 0.86, "Ag 4d": 0.16}}, "structure": {"cell": {"a": 3.93, "c": 11.798}, "sites": [["Mn", "2g", 0, 0, 0.3341], ["Pt", "1c", 0.5, 0.5, 0], ["Pt", "2e", 0, 0.5, 0.5], ["Pt", "2h", 0.5, 0.5, 0.336], ["Pt", "4i", 0, 0.5, 0.1723], ["Ag", "1a", 0, 0, 0]], "relaxed_in": "r²SCAN", "starting_structure": "a calculated one from the Alexandria database"}, "ground_state": {"method": "r²SCAN", "program": "our DFT code", "energy_above_hull_meV_per_atom": 20, "magnetic_order": "antiferromagnetic"}, "notes_on_the_results": {"notes": ["Within 1.5 eV of the Fermi level the density of states, per eV and atom and averaged over about 0.1 eV, is highest (1.68) at −0.90 eV. Within 1.5 eV of the Fermi level it is lowest (0.13) at +1.25 eV."]}, "run_times": {"this_property": ["Our DFT code, r²SCAN single point with density of states (24 atoms, 243 k-points, 867-point k-mesh for the density of states, spin-polarised): 84 s on 16 vCPUs (AMD EPYC)."]}}